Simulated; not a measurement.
{"formula": "GdMn4Al8", "space_group": "I4/mmm", "property": "electric field gradients and quadrupole couplings", "method": {"name": "r²SCAN", "program": "dft", "known_error": "In our tests on 74 crystals, none a known magnet or with a U, 83 quadrupole couplings lay typically 10% from the measured ones, but small ones can be far off, and in four salts with nearly degenerate d orbitals Fe's Mössbauer splittings were mostly 1.6 to 3 times too large."}, "notes": ["The gradients are for atoms at rest. Vzz is the tensor's principal value of largest size. A coupling is the size of eQVzz/h, for the isotope's tabulated quadrupole moment Q (Stone, IAEA, INDC(NDS)-0833, 2021). A site's number counts its element's sites in the structure's order.", "Spin–orbit coupling is left out, which can move the gradients at and beside Gd. In our tests it moved some heavy elements' by next to nothing, and Bi's in Bi₂Se₃ by over half.", "The gradient at Gd is less sure than the known error says: in our tests on three metals, Gd's was 0.4 to 1.6 times the measured one.", "The gradients are those of the magnetic state, whose order, uneven filling of the orbitals or slight distortion can give a site a gradient or an asymmetry that the structure's symmetry forbids. Where it makes a site's atoms differ, the largest is given. An NQR line leaves out the hyperfine field of that order, which would split it.", "The remaining notes are on the crystal's structure and ground state.", "r²SCAN can give a metal moments that are too large, or that the real one lacks, and can choose the wrong order."], "caution": "Some of these results are doubtful; see the notes after them.", "values": {"sites": {"Gd": {"Vzz_1e21_V_per_m2": 9.66, "asymmetry": 0.0, "isotope": "155Gd", "quadrupole_coupling_size_MHz": 297, "highest_NQR_line_MHz": 148}, "Mn": {"Vzz_1e21_V_per_m2": -6.01, "asymmetry": 0.1, "isotope": "55Mn", "quadrupole_coupling_size_MHz": 48.0, "highest_NQR_line_MHz": 14.4}, "Al1": {"Vzz_1e21_V_per_m2": -2.13, "asymmetry": 0.67, "Vzz_axis": "at right angles to c", "isotope": "27Al", "quadrupole_coupling_size_MHz": 7.56, "highest_NQR_line_MHz": 2.11}, "Al2": {"Vzz_1e21_V_per_m2": 2.97, "asymmetry": 0.76, "Vzz_axis": "at right angles to c", "isotope": "27Al", "quadrupole_coupling_size_MHz": 10.5, "highest_NQR_line_MHz": 2.9}}}, "structure": {"cell": {"a": 8.843, "c": 5.224}, "sites": [["Gd", "2a", 0, 0, 0], ["Mn", "8f", 0.25, 0.25, 0.25], ["Al", "8i", 0.3428, 0, 0], ["Al", "8j", 0.2745, 0.5, 0]], "relaxed_in": "r²SCAN", "starting_structure": "a calculated one from the Open Quantum Materials Database"}, "ground_state": {"method": "r²SCAN", "program": "dft", "energy_above_hull_meV_per_atom": 0, "magnetic_order": "ferrimagnetic", "kind_of_order_is_decided_in_this_method": false}, "notes_on_the_results": {"notes": ["By Löwdin's projections, Al1's p orbital along the axis of Vzz holds 0.87 electrons, and the two across it 0.72 each on average; Al2's p orbital along the axis of Vzz holds 0.68 electrons, and the two across it 0.86 each on average. These counts move charge from anions to cations, so they compare only between sites with like neighbours, and to about 0.03 electron. In our tests an imbalance of under 0.2 electron followed the gradient poorly.", "At Gd and Mn, a coarser mesh of k-points may change the gradient by up to a quarter, or by 0.04 × 10²¹ V/m² where it is small.", "The remaining notes are on the crystal's structure and ground state.", "The magnetic order is undecided, since the lowest states are too close to rank with confidence."]}, "run_times": {"this_property": ["r²SCAN single point with electric field gradients, 2 runs (13 atoms, spin-polarised): 23 s (500 k-points) and 41 s (1,215 k-points) on 16 vCPUs (AMD EPYC).", "r²SCAN single point (13 atoms, 500 k-points, spin-polarised): 22 s on 16 vCPUs (AMD EPYC).", "Together these used 23 vCPU-minutes."]}}